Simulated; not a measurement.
{"formula": "CuCr(NH3)4O4", "space_group": "C2/c", "property": "magnetic ground state among collinear orders", "method": {"name": "r²SCAN+rVV10", "program": "dft", "known_error": "On insulators without a U in our tests, it told rightly whether a magnet has a net moment or is an antiferromagnet in 124 of 135, missed measured ordered moments by 0.4 μB on average, and gave an order to 9 of 22 that really have none. Its competing phases and elements may have used any of our builds. Put on one zero, their energies agreed within 0.13 meV per atom in nine of ten, but about one magnetic run in fifty ended in another state."}, "notes": ["The moments are spins alone, and a site's is that within a sphere whose radius is about 0.4 of its atom's shortest bond.", "A label such as N1 counts that element's sites, in the structure's order.", "r²SCAN binds monovalent Cu in oxides too weakly against divalent Cu and the metal, by about 0.1 eV for each Cu atom in our test against measurement. So it makes Cu₂O unstable against CuO and Cu, though the real one is stable.", "Without a U, the gap in r²SCAN+rVV10 of a compound with moments on an open d shell can be several times too narrow."], "caution": "Some of these results are doubtful; see the notes after them.", "structure": {"cell": {"a": 10.206, "b": 10.205, "c": 7.365, "beta": 109.56}, "sites": [["Cu", "4e", 0, 0.1907, 0.25], ["Cr", "4e", 0, 0.7011, 0.25], ["O", "8f", 0.0489, 0.2061, 0.6017], ["O", "8f", 0.1305, 0.3919, 0.8776], ["N", "8f", 0.1435, 0.3292, 0.2711], ["N", "8f", 0.1436, 0.0505, 0.2727], ["H", "8f", 0.1004, 0.0326, 0.6979], ["H", "8f", 0.1245, 0.4162, 0.3266], ["H", "8f", 0.1404, 0.3496, 0.133], ["H", "8f", 0.1937, 0.0189, 0.4097], ["H", "8f", 0.2198, 0.0814, 0.2204], ["H", "8f", 0.2442, 0.3031, 0.3437]], "relaxed_in": "r²SCAN+rVV10", "starting_structure": "a calculated one from the Open Quantum Materials Database"}, "values": {"magnetic_order": "antiferromagnetic", "kind_of_order_is_decided_in_this_method": true, "net_moment_μB_per_formula_unit": 0.0, "site_moments_μB": {"Cu": [0.65, -0.65], "N1": [0.03, -0.03], "N2": [0.03, -0.03]}, "list_of_orders": [{"order": "the ground state's order (spins opposed in all of the Cu–Cu pairs at 5.34 Å and none at 5.36 Å)", "energy_meV_per_magnetic_atom": -5.7}, {"order": "spins opposed in none of the Cu–Cu pairs at 5.34 Å and all at 5.36 Å", "energy_meV_per_magnetic_atom": -5.7}, {"order": "spins opposed in half of the Cu–Cu pairs at 5.34 Å and half at 5.36 Å", "energy_meV_per_magnetic_atom": -5.6}, {"order": "spins opposed in half of the Cu–Cu pairs at 5.34 Å and none at 5.36 Å", "energy_meV_per_magnetic_atom": -2.9}, {"order": "parallel spins", "energy_meV_per_magnetic_atom": 0}]}, "ground_state": {"method": "r²SCAN+rVV10", "program": "dft", "energy_above_hull_meV_per_atom": 70}, "notes_on_the_results": {"notes": ["By their coarse meshes of k-points, the list's energies can be several meV off.", "Spins are opposed in all of the Cu–Cu pairs at 5.34 Å and in none at 5.36 Å. The spins form alternating (100) layers, 4.8 Å apart.", "This is the lowest state found from 11 collinear starts. The list's distances and energies, per Cu, are from rougher runs with fewer k-points, on the structure relaxed from parallel spins. With the full k-points, and relaxed only where that promised a gain, this state lies 5.7 meV per Cu below parallel spins. Relaxing this order promised next to no gain, so its structure is the one to which the parallel start relaxed. The list leaves out further states, from −2.8 up."]}}